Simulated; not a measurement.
{"formula": "Mg5Ir6Si", "space_group": "Immm", "property": "Mössbauer parameters", "of": {"nucleus": "193Ir"}, "method": {"name": "r²SCAN", "program": "our DFT code", "known_error": "These runs use's own PAW data, which differ from the ground state's."}, "notes": ["Spin–orbit coupling is left out, which can move the gradients at and beside Ir. In our tests it moved some heavy elements' by next to nothing, and Bi's in Bi₂Se₃ by over half."], "caution": "Some of these results are doubtful; see the notes after them.", "values": {"sites": {"Ir1": {"isomer_shift_mm_per_s": -0.51, "quadrupole_splitting_mm_per_s": 0.71, "Vzz_1e21_V_per_m2": 4.47, "asymmetry": 0.4, "Vzz_axis": "along b (towards a neighbouring Ir)"}, "Ir2": {"isomer_shift_mm_per_s": -0.28, "quadrupole_splitting_mm_per_s": -0.28, "Vzz_1e21_V_per_m2": -1.78, "asymmetry": 0.05, "Vzz_axis": "at 62° to its shortest bond (to Si)"}}, "mean_isomer_shift_mm_per_s": -0.36}, "structure": {"cell": {"a": 4.314, "b": 6.161, "c": 12.906}, "sites": [["Mg", "2a", 0, 0, 0], ["Mg", "4i", 0, 0, 0.3238], ["Mg", "4j", 0.5, 0, 0.1645], ["Ir", "4h", 0, 0.2286, 0.5], ["Ir", "8l", 0, 0.2612, 0.1587], ["Si", "2d", 0.5, 0, 0.5]], "relaxed_in": "r²SCAN", "starting_structure": "a guess, made by putting other elements into another crystal's structure, and relaxing or resizing it with learned potentials"}, "ground_state": {"method": "r²SCAN", "program": "our DFT code", "energy_above_hull_meV_per_atom": 31, "magnetic_order": "none"}, "repeats": [{"of": "a Mössbauer calculation", "report": ["Mössbauer parameters of ¹⁹³Ir, by VASP in r²SCAN, for the crystal at rest and without moments. Every atom is held where it was in our DFT code's calculation of the quadrupole splitting.", "Ir1: quadrupole splitting −1.07 mm/s, from Vzz = −6.59 along a and η = 0.56 (a coarser mesh of k-points changes it by 0.07 mm/s).", "Ir2: quadrupole splitting −0.60 mm/s, from Vzz = −3.84 at 16° to its shortest bond (to Si) and η = 0.34.", "Vzz is in 10²¹ V/m², and the splitting is for Q = +751 mb.", "Spin–orbit coupling is left out, which can move the gradients at and beside Ir.", "By ABINIT in r²SCAN, with every atom held where it was in our DFT code's calculation, the isomer shift of ¹⁹³Ir is −0.48 mm/s at Ir1 and −0.24 mm/s at Ir2, with a mean of −0.32. ABINIT freezes the core electrons, so it has a straight-line calibration of its own, which misses 7 measured sites by 0.18 mm/s on average.", "ABINIT's shift is for our DFT code's structure, and comes from a line of its own, fitted to nearly the same measured crystals. The number of sites follows from the structure, which the repeat holds, so it isn't checked.", "In our repeats of about 150 crystals, VASP's gradients of over 10²¹ V/m² at Os to Hg differed in size from those of our DFT code by a median 19%, and were the larger four times in five."]}], "notes_on_the_results": {"notes": ["The parameters are for atoms at rest. Velocities are for the γ ray of 73 keV. The splitting has the sign of eQVzz, for the ground level's tabulated quadrupole moment Q of +751 mb (Stone, IAEA, INDC(NDS)-0833, 2021). A site's number counts its element's sites in the structure's order.", "At Ir1, a coarser mesh of k-points changes the quadrupole splitting by 0.07 mm/s.", "At Ir2, a coarser mesh of k-points changes the quadrupole splitting by 0.02 mm/s.", "By Löwdin's projections in our DFT code, Ir1's d orbitals hold 8.40 electrons, and dxy + dx²−y² − (dxz + dyz)/2 − dz² is −0.02, with z along the axis of Vzz; Ir2's d orbitals hold 8.51 electrons, and dxy + dx²−y² − (dxz + dyz)/2 − dz² is −0.03, with z along the axis of Vzz. These counts move charge from anions to cations, so they compare only between sites with like neighbours, and to about 0.03 electron. A positive imbalance makes Vzz more positive, but uneven p orbitals, which aren't counted, often outweigh it.", "The isomer shift is against Ir metal, from the density at the nucleus by a straight line that is fitted to the measured shifts of 7 sites. So few sites make the known error itself unsure, and five of them are complex ions, which we calculated in salts of our own choice.", "The remaining notes are on the crystal's structure and ground state.", "Spin–orbit coupling takes the ground state's density of states at the Fermi level from 0.39 to 0.51 per eV per atom."]}, "run_times": {"this_property": ["Our DFT code, r²SCAN single point with electric field gradients (12 atoms, 1,125 k-points): 2.6 min on 4 vCPUs (Intel Xeon).", "Our DFT code, r²SCAN single point with electric field gradients on a coarser k-mesh as a check (12 atoms, 540 k-points): 28 s on 4 vCPUs (Intel Xeon).", "Our DFT code, r²SCAN single point (12 atoms, 540 k-points): 12 s on 16 vCPUs (AMD EPYC).", "Together these used 16 vCPU-minutes."]}}